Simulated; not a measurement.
{"formula": "La2O2(CN2)", "space_group": "P-3m1", "property": "Bader charges", "method": {"name": "r²SCAN, with Bader's analysis of the density", "program": "our DFT code", "known_error": "In our tests on over 100 crystals, our DFT code's and VASP's mean charges of an element differed by 0.01 e in the median, and by about 0.3 e at most, in perchlorates, where our DFT code's match a calculation with all the electrons."}, "notes": ["A Bader charge is not an oxidation state: in a salt it's usually smaller, and in an alloy it also counts how the atoms share the space.", "Our own script averages the atoms' charges, and gives any maximum of the density on a bond between two like atoms of a non-metal or metalloid to those atoms.", "The remaining notes are on the crystal's structure and ground state.", "The gap in r²SCAN is typically 20 to 30% too narrow, by our tests."], "values": {"mean_charges_e": {"La": 2.14, "C": 1.71, "O": -1.36, "N": -1.63}, "mean_basin_volumes_Å3": {"La": 19.5, "C": 8.4, "O": 15.0, "N": 19.4}}, "structure": {"cell": {"a": 3.999, "c": 8.404}, "sites": [["La", "2d", "1/3", "2/3", 0.3173], ["C", "1a", 0, 0, 0], ["O", "2d", "1/3", "2/3", 0.6034], ["N", "2c", 0, 0, 0.1462]], "relaxed_in": "r²SCAN", "starting_structure": "a calculated one, made by putting other elements into a structure from the Materials Project or the Crystallography Open Database and relaxing it with the learned potential PET-OMat"}, "ground_state": {"method": "r²SCAN", "program": "our DFT code", "energy_above_hull_meV_per_atom": 0, "magnetic_order": "none"}, "run_times": {"this_property": ["Our DFT code, r²SCAN single point with Bader charges (7 atoms, 450 k-points): 9 s on 4 vCPUs (AMD EPYC)."]}}